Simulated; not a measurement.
{"series": "the step the O vacancy + H₂ → 2 H on its cations, at the O vacancy of amorphous HfO₂ in a stack of amorphous HfO₂ on amorphous InGa₃Zn₂O₈, by its depth at interface 1, amorphous InGa₃Zn₂O₈ under amorphous HfO₂", "what_changes": "its depth, and with it the local bonds and strain, which differ from site to site", "about": "These values are gathered from the members' own records, and the series may have further members that aren't given here. A pair of members is compared in the methods that have both. The methods disagree on it if two put it in opposite orders, each by more than any stated margin, and it's otherwise too close to tell if one is within that margin. Signs are counted likewise. A percentage is null where the mean size is within the margin. Agreement between methods doesn't show that they're right.", "quantities": [{"quantity": "the reverse barrier, in eV", "methods_and_checks": ["Plane-wave PAW DFT, with waves that fade out about a cutoff of 510 eV and end at 561, the one k-point (¼, ¼, ¼) and 0.01 eV of Gaussian smearing. A learned potential proposed each route, and r²SCAN and HSE06 each relaxed its ends and its elastic band, unless a member's note says otherwise. The other hybrids are single points on HSE06's path, and the other functionals on r²SCAN's. Each member has its own lowest route, so the partner atoms can differ, as well as what the series changes. A route has a start and an end. Each is this route's own local minimum, with the reactants or the products side by side, and their lowest form can lie well under it. A site alone was relaxed once from the clean stack's structure, with no search for lower forms. Against 10 measured activation energies of H₂'s reaction with dangling bonds and of the H's loss, with zero-point terms, HSE06 was 0.35 eV off on average (16% of their size). That missed our marks, but beat predicting no change between like cases. The others' mean misses were: HISS 0.36 eV (17%), r²SCAN 0.39 eV (18%). At the Si and Ge of a channel, its barriers counted from H₂ in the gas were on average 0.33 eV too low (21%), and its energies to free an H atom 0.48 eV too high (18%). Some of the measured barriers count from H₂ dissolved in the oxide, which could move that first error by 0.1 eV (6%) either way. Those are all in Si, SiGe, SiC or SiO₂, and no other material's, passivant's or step's energy was checked."], "members": [{"member": "at a depth of 0.2 Å (O113, which was bonded to two Hf and one In)", "note": "In HSE06 an atom over 5 Å away moves by over 0.4 Å between the ends, so the energies may include a change in the stack itself. In r²SCAN another route's end, with the products placed otherwise, lies 0.27 eV under this one's, so the barrier from there is that much higher. The two paths differ in whether Ga8–O211 changes, so some of the functionals' spread may come from that.", "HSE06": 0.91, "HISS": 1.16, "r²SCAN": 0.87, "r²SCAN+rVV10": 0.86, "RPBE": 0.62}, {"member": "at a depth of 1.0 Å (O210, which was bonded to three Hf)", "note": "In HSE06 and r²SCAN the start's H₂ is stretched, so it is bound to the site and not free. In HSE06 the program warned that an end may lie above its minimum, which would make the barrier from it too low. In HSE06 the path from the start has to climb at least 0.30 eV out of a well past the top, which is more than its barrier. So no rate is given that way. In HSE06 the path passes a well of at least 0.30 eV, so it is more than one step, and only one of its tops was climbed. In HSE06 the path dips at least 0.30 eV under its end on that side of the top, so the barrier from that dip is higher. In r²SCAN another route's start, with the reactants placed otherwise, lies 1.06 eV under this one's, so the barrier from there is that much higher.", "HSE06": 1.59, "HISS": 1.79, "r²SCAN": 1.55, "r²SCAN+rVV10": 1.55, "RPBE": 1.32}], "agreement": {"margin": 0.05, "all methods": {"on_each_member's_sign": {"agree": 2, "disagree": 0}, "on_each_pair's_order": {"agree": 1, "disagree": 0}}, "HISS against HSE06": {"on_each_member's_sign": {"agree": 2, "disagree": 0}, "on_each_pair's_order": {"agree": 1, "disagree": 0}, "mean_difference": 0.225, "mean_absolute_difference_as_percent_of_the_mean_size": 18.0, "mean_absolute_difference_in_changes_between_members_as_percent_of_their_mean_size": 7.4}, "r²SCAN against HSE06": {"on_each_member's_sign": {"agree": 2, "disagree": 0}, "on_each_pair's_order": {"agree": 1, "disagree": 0}, "mean_difference": -0.04, "mean_absolute_difference_as_percent_of_the_mean_size": 3.2, "mean_absolute_difference_in_changes_between_members_as_percent_of_their_mean_size": 0.0}, "r²SCAN+rVV10 against HSE06": {"on_each_member's_sign": {"agree": 2, "disagree": 0}, "on_each_pair's_order": {"agree": 1, "disagree": 0}, "mean_difference": -0.045, "mean_absolute_difference_as_percent_of_the_mean_size": 3.6, "mean_absolute_difference_in_changes_between_members_as_percent_of_their_mean_size": 1.5}, "RPBE against HSE06": {"on_each_member's_sign": {"agree": 2, "disagree": 0}, "on_each_pair's_order": {"agree": 1, "disagree": 0}, "mean_difference": -0.28, "mean_absolute_difference_as_percent_of_the_mean_size": 22.4, "mean_absolute_difference_in_changes_between_members_as_percent_of_their_mean_size": 2.9}}}, {"quantity": "the top's height over the separated reactants, with the site neutral, any molecule in the gas and any carrier at the band edge of amorphous InGa₃Zn₂O₈, in eV", "methods_and_checks": ["Plane-wave PAW DFT, with waves that fade out about a cutoff of 510 eV and end at 561, the one k-point (¼, ¼, ¼) and 0.01 eV of Gaussian smearing. A learned potential proposed each route, and r²SCAN and HSE06 each relaxed its ends and its elastic band, unless a member's note says otherwise. The other hybrids are single points on HSE06's path, and the other functionals on r²SCAN's. Each member has its own lowest route, so the partner atoms can differ, as well as what the series changes. A route has a start and an end. Each is this route's own local minimum, with the reactants or the products side by side, and their lowest form can lie well under it. A site alone was relaxed once from the clean stack's structure, with no search for lower forms. Against 10 measured activation energies of H₂'s reaction with dangling bonds and of the H's loss, with zero-point terms, HSE06 was 0.35 eV off on average (16% of their size). That missed our marks, but beat predicting no change between like cases. The others' mean misses were: HISS 0.36 eV (17%), r²SCAN 0.39 eV (18%). At the Si and Ge of a channel, its barriers counted from H₂ in the gas were on average 0.33 eV too low (21%), and its energies to free an H atom 0.48 eV too high (18%). Some of the measured barriers count from H₂ dissolved in the oxide, which could move that first error by 0.1 eV (6%) either way. Those are all in Si, SiGe, SiC or SiO₂, and no other material's, passivant's or step's energy was checked."], "members": [{"member": "at a depth of 0.2 Å (O113, which was bonded to two Hf and one In)", "note": "In HSE06 an atom over 5 Å away moves by over 0.4 Å between the ends, so the energies may include a change in the stack itself. In r²SCAN another route's end, with the products placed otherwise, lies 0.27 eV under this one's, so the barrier from there is that much higher. The two paths differ in whether Ga8–O211 changes, so some of the functionals' spread may come from that.", "HSE06": 1.46, "HISS": 1.49, "r²SCAN": 1.26, "r²SCAN+rVV10": 1.14, "RPBE": 1.81}, {"member": "at a depth of 1.0 Å (O210, which was bonded to three Hf)", "note": "In HSE06 and r²SCAN the start's H₂ is stretched, so it is bound to the site and not free. In HSE06 the program warned that an end may lie above its minimum, which would make the barrier from it too low. In HSE06 the path from the start has to climb at least 0.30 eV out of a well past the top, which is more than its barrier. So no rate is given that way. In HSE06 the path passes a well of at least 0.30 eV, so it is more than one step, and only one of its tops was climbed. In HSE06 the path dips at least 0.30 eV under its end on that side of the top, so the barrier from that dip is higher. In r²SCAN another route's start, with the reactants placed otherwise, lies 1.06 eV under this one's, so the barrier from there is that much higher.", "HSE06": 0.19, "HISS": 0.18, "r²SCAN": 0.06, "r²SCAN+rVV10": -0.06, "RPBE": 0.55}], "agreement": {"margin": 0.05, "all methods": {"on_each_member's_sign": {"agree": 1, "disagree": 1}, "on_each_pair's_order": {"agree": 1, "disagree": 0}}, "HISS against HSE06": {"on_each_member's_sign": {"agree": 2, "disagree": 0}, "on_each_pair's_order": {"agree": 1, "disagree": 0}, "mean_difference": 0.01, "mean_absolute_difference_as_percent_of_the_mean_size": 2.4, "mean_absolute_difference_in_changes_between_members_as_percent_of_their_mean_size": 3.1}, "r²SCAN against HSE06": {"on_each_member's_sign": {"agree": 2, "disagree": 0}, "on_each_pair's_order": {"agree": 1, "disagree": 0}, "mean_difference": -0.165, "mean_absolute_difference_as_percent_of_the_mean_size": 20.0, "mean_absolute_difference_in_changes_between_members_as_percent_of_their_mean_size": 5.5}, "r²SCAN+rVV10 against HSE06": {"on_each_member's_sign": {"agree": 1, "disagree": 1}, "on_each_pair's_order": {"agree": 1, "disagree": 0}, "mean_difference": -0.285, "mean_absolute_difference_as_percent_of_the_mean_size": 34.5, "mean_absolute_difference_in_changes_between_members_as_percent_of_their_mean_size": 5.5}, "RPBE against HSE06": {"on_each_member's_sign": {"agree": 2, "disagree": 0}, "on_each_pair's_order": {"agree": 1, "disagree": 0}, "mean_difference": 0.355, "mean_absolute_difference_as_percent_of_the_mean_size": 43.0, "mean_absolute_difference_in_changes_between_members_as_percent_of_their_mean_size": 0.8}}}]}